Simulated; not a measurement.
{"formula": "BaInGaF6", "space_group": "P3m1", "property": "Bader charges", "method": {"name": "r²SCAN, with Bader's analysis of the density", "program": "our DFT code", "known_error": "In our tests on over 100 crystals, our DFT code's and VASP's mean charges of an element differed by 0.01 e in the median, and by about 0.3 e at most, in perchlorates, where our DFT code's match a calculation with all the electrons."}, "notes": ["A Bader charge is not an oxidation state: in a salt it's usually smaller, and in an alloy it also counts how the atoms share the space.", "Our own script averages the atoms' charges, and gives any maximum of the density on a bond between two like atoms of a non-metal or metalloid to those atoms.", "The remaining notes are on the crystal's structure and ground state.", "The gap of a halide in r²SCAN is typically 25 to 35% too narrow, by our tests."], "structure": {"cell": {"a": 5.736, "c": 4.709}, "sites": [["Ba", "1a", 0, 0, 0], ["In", "1b", "1/3", "2/3", 0.4682], ["Ga", "1c", "2/3", "1/3", 0.6732], ["F", "3d", 0.5093, 0.4907, 0.9032], ["F", "3d", 0.8302, 0.1698, 0.4653]], "relaxed_in": "r²SCAN", "starting_structure": "a calculated one from the Alexandria database"}, "values": {"mean_charges_e": {"Ba": 1.76, "In": 0.95, "Ga": 2.17, "F": -0.81}, "mean_basin_volumes_Å3": {"Ba": 23.5, "In": 23.2, "Ga": 6.5, "F": 13.5}}, "ground_state": {"method": "r²SCAN", "program": "our DFT code", "energy_above_hull_meV_per_atom": 43, "magnetic_order": "none"}, "run_times": {"this_property": ["Our DFT code, r²SCAN single point with Bader charges (9 atoms, 384 k-points): 16 s on 4 vCPUs (AMD EPYC)."]}}